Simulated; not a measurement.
{"formula": "SrRh2O4", "space_group": "Pnma", "property": "effective masses", "method": {"name": "r²SCAN without spin–orbit coupling or phonons, as the bare bands' conductivity masses, averaged over each edge's carriers at 300 K", "program": "The DFT code and BoltzTraP2 26.3.1"}, "notes": ["A carrier's mass is the harmonic mean over directions.", "The distance to the next band is the least at one k-point, among the states within 0.1 eV of the edge.", "Coordinates of k are in the reciprocal axes of the conventional cell."], "caution": "Some of these results are doubtful; see the notes after them.", "values": {"electron_mass_mₑ": 1.1, "electron_masses_by_direction_mₑ": {"along a": 1.1, "along c": 1.1, "along b": 1.3}, "electron_density_of_states_mass_mₑ": 1.1, "effective_density_of_conduction_states_at_300_K_per_cm3": 2.9e+19, "conduction_bottom_at": "Γ", "distance_to_the_next_conduction_band_eV": 0.39, "hole_mass_mₑ": 5.8, "hole_masses_by_direction_mₑ": {"along b": 4.3, "along c": 5.3, "along a": 11}, "hole_density_of_states_mass_mₑ": 8.7, "effective_density_of_valence_states_at_300_K_per_cm3": 6.4e+20, "valence_top_at": "near k = (0.28, 0, 0)", "distance_to_the_next_valence_band_eV": 0.0}, "structure": {"cell": {"a": 9.256, "b": 3.168, "c": 10.967}, "sites": [["Sr", "4c", 0.2369, 0.25, 0.1612], ["Rh", "4c", 0.0557, 0.25, 0.3868], ["Rh", "4c", 0.087, 0.25, 0.9015], ["O", "4c", 0.08, 0.25, 0.5728], ["O", "4c", 0.3058, 0.25, 0.842], ["O", "4c", 0.385, 0.25, 0.5212], ["O", "4c", 0.4657, 0.25, 0.2892]], "relaxed_in": "r²SCAN", "starting_structure": "a calculated one from the Alexandria database"}, "ground_state": {"method": "r²SCAN", "program": "dft", "energy_above_hull_meV_per_atom": 0, "magnetic_order": "none"}, "notes_on_the_results": {"notes": ["The valence band comes within 0.02 eV of its top at Γ too.", "The gap of these bands, 0.96 eV, is well under HSE06's with spin–orbit coupling, 2.49, but HSE06 can overstate the gaps of such compounds, so either may be the nearer.", "The remaining notes are on the crystal's structure and ground state.", "In our tests on compounds of Rh, Ir, Pd, Pt or Au with oxygen or a halogen, so narrow a gap in r²SCAN was typically 45 to 65% narrower than HSE06's, which may itself be too wide."], "on_the_method": {"known_error": "We have no test on bands as narrow as its holes', whose masses depend strongly on the functional, and whose real carriers often hop as small polarons."}}, "run_times": {"this_property": ["r²SCAN single point with band energies, 6 runs (28 atoms, 84 k-points): from 13 s (bands at 44 k-points) to 36 s (bands at 200 k-points) on 16 vCPUs (AMD EPYC), summing to 2.6 min.", "r²SCAN single point with band energies (28 atoms, 84 k-points, bands at 1 k-point): 19 s on 4 vCPUs (AMD EPYC).", "BoltzTraP2, band interpolation and Boltzmann transport (28 atoms, 9 bands, 518 irreducible k-points): 16 s on 4 vCPUs (Intel Xeon).", "Together these used 43 vCPU-minutes."]}}